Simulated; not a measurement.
{"formula": "Cu2HgSiTe3S", "space_group": "Cm", "property": "a calculation that gave no result", "of": {"calculation": "a switching path"}, "method": {"name": "a switching path, for the crystal as relaxed in r²SCAN+rVV10", "program": "The DFT code for the ground state"}, "notes": ["The remaining notes are on the crystal's structure and ground state.", "r²SCAN+rVV10 puts Cu's and Ag's filled d levels too high, so such a compound's gap is typically 0.6 to 1.1 eV too narrow, and can close."], "structure": {"cell": {"a": 8.411, "b": 8.466, "c": 7.002, "beta": 125.91}, "sites": [["Cu", "4b", 0, 0.2233, 0], ["Hg", "2a", 0.5018, 0, 0.4775], ["Si", "2a", 0.0093, 0, 0.455], ["Te", "2a", 0.6353, 0, 0.1895], ["Te", "4b", 0.1296, 0.2261, 0.7465], ["S", "2a", 0.0992, 0, 0.2227]], "relaxed_in": "r²SCAN+rVV10", "starting_structure": "a calculated one from the Open Quantum Materials Database"}, "ground_state": {"method": "r²SCAN+rVV10", "program": "dft", "energy_above_hull_meV_per_atom": 45, "magnetic_order": "none"}, "notes_on_the_results": {"notes": ["The polarisation would be the change from a reference, a non-polar structure halfway to the reversed crystal, and each one that DFT was given couldn't be relaxed, or changed too far as it relaxed. The search found only far references, which take a large shear, or a shift of over 1.2 Å for some atom or 0.56 Å as a root mean square. A real crystal may well not switch by so long a route. Of three far references that were found, DFT was given only the nearest two."]}, "run_times": {"this_calculation": ["The learned potential PET-OMat, screening of polarisation-switching paths (8 atoms, 3 paths): 13 s on 4 vCPUs (Intel Xeon).", "r²SCAN+rVV10 relaxation, 5 runs (8 atoms): from 18 s (245 k-points, 6 steps) to 34 s (540 k-points, 7 steps) on 16 vCPUs (AMD EPYC), summing to 2.0 min.", "r²SCAN+rVV10 relaxation, unconverged (8 atoms, 100 k-points, 30 steps): 56 s on 16 vCPUs (AMD EPYC).", "r²SCAN+rVV10 single point (8 atoms, 490 k-points): 18 s on 16 vCPUs (AMD EPYC).", "Together these used 52 vCPU-minutes."]}}